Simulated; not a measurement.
{"film": "amorphous Al–Sn–Zn oxide (Al:Sn:Zn = 1:2:4)", "defect": "one added H", "series": "Added H atoms in amorphous Al–Sn–Zn oxide (Al:Sn:Zn = 1:2:4), from site to site", "method": "Plane-wave PAW DFT in our DFT code, at the one k-point (¼, ¼, ¼) and at the film's own fixed lattice. r²SCAN found the structures, with the middle of a smooth cutoff at 330 eV in the searches and then at 540 eV. HSE06, DD-PBE0 and HISS are single points at those structures, at 510 eV. DD-PBE0 has 1/ε∞ = 0.287 of exact exchange, by the film's calculated ε∞, and HISS is a double range-separated hybrid. An even number of electrons was relaxed without spin, and then tested for a lower magnetic state in r²SCAN, but in the hybrids only at saddles with a narrow gap. \"HSE06, relaxed\" is no single point, but has each structure converged again in HSE06. At each charge DFT relaxed starting structures about the site, and for a full shell that stayed there a learned potential proposed more. The lowest form at the site was taken, which needn't be the lowest in the cell. Where hops were searched, it then settled, step by step, into any lower minimum that it reaches with its electrons kept, either over less than 0.2 eV or, if that minimum is no hop away, by a way no higher than its lowest hop. Values are for the settled form unless they say otherwise. H was searched throughout one sphere, of radius 3.5 Å about an O, so its forms lie at different places. At +1 it's a hydroxyl. At −1 it was searched as H⁻ on metal, and separately as a hydroxyl beside two electrons that metals trap within 4.2 Å of the H, and a level takes the lower of those in each method unless it says otherwise. That second search mostly began by drawing two metals together as the O between them made way, or by making room for a lone pair on any Sn, Sb or Ge. It had no learned potential, hops or settling, so how fast its form arises is unknown, and charge 0 wasn't started from it. A hop moves an O or H by over 1.5 Å to another site, or changes what an H is bonded to. It keeps any trapped electrons at every minimum and saddle on its way, and in r²SCAN has a barrier back of at least 0.15 eV. Its barrier is r²SCAN's highest saddle over the start, with no zero-point energy or correction for images. Where it has several, those within 0.1 eV of that one were tested too, and some lower ones, as where its prefactor is large. Its rate adds the waiting time over any of them that lengthens the wait by a quarter or more in some method. An untested one may still be the slowest. A rate is along that one way, and counts no time in any minimum but the start. A hop's end may fall further. A single hop may be undone, so these aren't the activation energies of diffusion. Climbing-image nudged elastic bands (NEBs) ran towards the likeliest neighbouring minima. A saddle was sought at each hump, and any that converged was relaxed down both sides, until saddles, or NEBs with no hump, joined the two ends, or a few rounds had run. The lowest hops found are given, with each sort of end in turn. Rates are from harmonic transition-state theory with quantum modes and no thermal expansion, times Skodje and Truhlar's tunnelling factor for a parabolic barrier. A prefactor is one saddle's rate divided by exp(−barrier/kT), so it includes the zero-point energy, which the barrier leaves out. Every method's rate has r²SCAN's prefactor, in which any other mode within 15 cm⁻¹ of zero counts as 15. The modes are the whole cell's, at the lower cutoff. Structures and charges are r²SCAN's. A metal counts as bonded to O and to H within 2.35 and 2.2 Å for Al, 2.6 and 2.35 Å for Sn and 2.5 and 2.25 Å for Zn. A bond to O is broken or made if it passes that by 0.15 Å on both sides. Coordinates are in Å from the O, the vacant site, the H or the middle of two H.", "film's_making": "The film is modelled by 6 cubic and periodic cells of 165 atoms, with no surface and no hydrogen of their own. They're fully oxidised (Al at +3, Sn at +4, Zn at +2), so no cation dopes them, and they have no carriers. A learned potential cooled each from a melt, at 30 K/ps from 1,900 to 700 K, at no pressure. Its cations began mixed at random, and cells so small can't show whether they would separate. r²SCAN relaxed the cells to zero pressure, though a cube keeps a shear stress, mostly of 1 to 2 GPa, and aged them: it put a vacancy (neutral, and +2) or a proton at each O, or a hydride beside each metal atom, relaxed, undid that and relaxed again, and kept forms that were over 0.04 eV lower with no O–O or metal–metal bond. A wider search can still find lower ones. A sputtered or ALD film isn't made so, and its structure may differ.", "known_errors": "A random sample of defects was repeated, across some tens of amorphous oxides of In or Sn with various other cations. At the same structures, 55 r²SCAN barriers differed in VASP by 0.04 eV (root mean square; 5% of their mean). Against the RPA at the same structures, 227 barriers differed by 14% of their mean in r²SCAN, 8% in HSE06, 7% in DD-PBE0 and 18% in HISS (root mean squares). On average r²SCAN's were 7% lower, and HISS's 7% higher. The following tests are of the same methods in amorphous In–Ga–Zn oxides, and not in this film. At 34 sites r²SCAN's search was repeated with twice the effort and another seed. Of their 50 lowest barriers, 37 stayed within 0.05 eV. The rest moved by a median of 24%, and three several-fold, mostly as the defect began in another form. At the full cutoff and with opposite finite differences, 12 hops' r²SCAN prefactors moved by 0.08 of a decade (root mean square; 20%), but the harmonic approximation itself wasn't tested. Converged again in cells eight times as large, in r²SCAN at the lower cutoff, 61 barriers moved by 0.10 eV (root mean square; 12% of their mean), and most where the defect rearranges the film widely. Nine more had saddles whose filled level lay over r²SCAN's conduction edge or within 0.3 eV of it, and at least four of those ionised. Even with their electrons kept at the defect, the nine fell by 25% on average (17% in HSE06 at those structures), and two by over 75%. ", "lab_check": "Nothing that this method gives for defects in this film has been checked against measurements. Against six measured amorphous oxides with Sn or Mg, HSE06's gaps were on average 31% too narrow, and HISS's and DD-PBE0's 12 and 15% off (root mean squares). What follows is of the same method in oxides of In, Ga and Zn alone. We found no measurement of single hops in a film, or of H⁻'s, so only H⁺'s long-range diffusion was tested. For H⁺ in crystalline In₂O₃, HSE06's diffusivity at 450 °C was 6 times the measured one, within our bar of 30 times, but its activation energy was 44% (0.21 eV) too high, which misses our bar of 25%. In amorphous InGaZnO₄, HSE06's diffusivity (a geometric mean of eight cells) was off from four measured ones by a factor of 12 (from the logarithms' root mean square), within the bar of 30, being about 12 times too low at 100 °C and 19 times too high at 400. Its activation energy was 54% (0.44 eV) over the slope through those four, which misses the bar of 25%, and the other methods' were 46 to 68% over. The search was widened after the first comparison, in which HSE06 had a factor of 14 and 61%. The four are from one study, by way of a later paper's figure, of films rich in H whose ratio we took to be 1:1:1, and don't lie on one line: deuterium's slope up to 200 °C is 0.89 eV, and H's from 300 °C is 1.29. In crystalline ZnO, where we set no bar as measured slopes disagree, HSE06's diffusivity at 300 °C was about 85 times two measured ones, which traps may lower. Models of films' anneals and transistors' drift that were built on like calculations have missed their tests against measurements.", "cell": {"atoms": "Al10 Sn20 Zn40 O95", "side_Å": 12.65, "film's_density_g/cm³": 5.56}, "site": "cell 6, site 154, an O that was chosen at random, apart from its cell's others", "charges": [{"charge": "+1", "start": {"hydrogen_is": "a hydroxyl", "hydrogen": [{"nearest_O_Å": 1.008, "next_O_Å": 1.57, "between_those_O_Å": 2.58, "nearest_O's_metals": "Zn at 1.98 Å (4 O), Sn at 2.09 Å (6 O), Zn at 2.34 Å (5 O)", "Bader_charge_e": 0.64}]}, "search": "17 relaxations at neighbouring places, 17 NEBs and 18 saddles", "hops": [{"hop": "the proton moves to another O", "saddles_on_the_way": 2, "at_the_highest": "H turns on its O", "H_moves_Å": [2.56], "film's_change": {"furthest_move": "Zn by 0.64 Å", "move_over_0.5_Å": "1 Zn"}, "saddle": {"its_unstable_mode_moves_most": "H", "hydrogen": [{"nearest_O_Å": 0.962, "next_O_Å": 2.08, "between_those_O_Å": 2.79, "nearest_O's_metals": "Zn at 1.96 Å (4 O), Sn at 2.02 Å (6 O)", "Bader_charge_e": 0.57}], "atoms_within_3.5_Å_of_the_moving_H_xyz": "H 0.00 0.00 0.00; O 0.81 -0.05 0.51; Zn -0.82 -0.09 -1.88; O -1.26 -1.53 -0.64; O -2.11 0.82 -0.82; Sn 0.29 -0.22 2.46; O -1.64 -0.63 1.83; O 1.20 -0.03 -2.37; Al -2.62 -0.57 0.24; Zn 2.45 1.03 0.54; O -0.51 2.86 0.43; Zn 2.33 -1.40 -1.42; Zn -1.19 -2.53 1.42; O 1.47 -3.01 -0.55; Zn -0.30 -3.14 -1.31; O 0.59 -2.29 2.46; O 2.23 0.45 2.57; O -0.01 1.89 2.90", "imaginary_wavenumber_cm⁻¹": 508}, "end": {"hydrogen_is": "a hydroxyl", "hydrogen": [{"nearest_O_Å": 1.015, "next_O_Å": 1.51, "between_those_O_Å": 2.51, "nearest_O's_metals": "Al at 1.96 Å (5 O), Zn at 2.04 Å (4 O), Zn at 2.33 Å (5 O), Zn at 2.46 Å (6 O)", "Bader_charge_e": 0.61}]}, "end_over_the_start_eV": {"r²SCAN": 0.28, "HSE06": 0.3, "DD-PBE0": 0.31, "HISS": 0.35, "HSE06, relaxed": 0.3}, "barrier_eV": {"r²SCAN": 0.59, "HSE06": 0.58, "DD-PBE0": 0.56, "HISS": 0.53, "HSE06, relaxed": 0.56}, "barrier's_range_across_methods": {"eV": 0.06, "percent_of_their_mean": 11}, "zero-point_change_eV": -0.01, "rates": {"100 °C": {"prefactor_THz": 33.0, "log10_of_the_rate_per_second": {"r²SCAN": 5.6, "HSE06": 5.7, "DD-PBE0": 5.9, "HISS": 6.4, "HSE06, relaxed": 5.9}, "range_in_decades": 0.8, "H's_rate_over_D's": 1.4}, "250 °C": {"prefactor_THz": 37.0, "log10_of_the_rate_per_second": {"r²SCAN": 7.9, "HSE06": 8.0, "DD-PBE0": 8.1, "HISS": 8.5, "HSE06, relaxed": 8.2}, "range_in_decades": 0.6, "H's_rate_over_D's": 1.3}, "400 °C": {"prefactor_THz": 41.0, "log10_of_the_rate_per_second": {"r²SCAN": 9.2, "HSE06": 9.3, "DD-PBE0": 9.4, "HISS": 9.7, "HSE06, relaxed": 9.4}, "range_in_decades": 0.5, "H's_rate_over_D's": 1.2}}}, {"hop": "the proton moves to another O", "saddles_on_the_way": 2, "H_moves_Å": [3.13], "film's_change": {"furthest_move": "Zn by 1.09 Å", "move_over_0.5_Å": "2 Zn and 1 O", "bonds_broken": "2 Zn–O", "bonds_made": "3 Zn–O"}, "saddle": {"its_unstable_mode_moves_most": "H", "hydrogen": [{"nearest_O_Å": 1.2, "next_O_Å": 1.29, "between_those_O_Å": 2.38, "nearest_O's_metals": "Zn at 1.92 Å (4 O), Zn at 2.01 Å (5 O), Sn at 2.11 Å (6 O)", "Bader_charge_e": 0.59}], "atoms_within_3.5_Å_of_the_moving_H_xyz": "H 0.00 0.00 0.00; O -0.12 -0.74 0.93; O -0.17 1.20 -0.43; Sn -0.69 1.18 1.59; Zn -2.01 -1.28 0.46; O 0.61 -1.83 -1.48; Zn 0.85 -2.33 0.48; Zn 1.53 2.12 -0.32; O -2.24 -0.40 -1.46; O 1.32 1.69 1.76; Zn 1.54 -0.24 -2.30; O -2.56 0.59 1.03; Zn -1.32 1.21 -2.21; O 2.76 0.80 -1.16; Zn -1.20 -1.90 -2.23; O 0.51 1.27 -3.16", "imaginary_wavenumber_cm⁻¹": 1098}, "end": {"hydrogen_is": "a hydroxyl", "hydrogen": [{"nearest_O_Å": 0.991, "next_O_Å": 1.87, "between_those_O_Å": 2.61, "nearest_O's_metals": "Zn at 1.96 Å (4 O), Zn at 2.08 Å (5 O), Sn at 2.17 Å (6 O)", "Bader_charge_e": 0.6}]}, "end_over_the_start_eV": {"r²SCAN": 1.05, "HSE06": 1.01, "DD-PBE0": 1.01, "HISS": 1.07, "HSE06, relaxed": 1.01}, "barrier_eV": {"r²SCAN": 1.23, "HSE06": 1.22, "DD-PBE0": 1.24, "HISS": 1.34, "HSE06, relaxed": 1.22}, "barrier's_range_across_methods": {"eV": 0.12, "percent_of_their_mean": 10}, "zero-point_change_eV": -0.12, "rates": {"100 °C": {"prefactor_THz": 2100.0, "log10_of_the_rate_per_second": {"r²SCAN": -1.3, "HSE06": -1.1, "DD-PBE0": -1.4, "HISS": -2.8, "HSE06, relaxed": -1.2}, "range_in_decades": 1.7, "H's_rate_over_D's": 3.2}, "250 °C": {"prefactor_THz": 790.0, "log10_of_the_rate_per_second": {"r²SCAN": 3.0, "HSE06": 3.1, "DD-PBE0": 3.0, "HISS": 1.9, "HSE06, relaxed": 3.1}, "range_in_decades": 1.2, "H's_rate_over_D's": 2.4}, "400 °C": {"prefactor_THz": 480.0, "log10_of_the_rate_per_second": {"r²SCAN": 5.5, "HSE06": 5.6, "DD-PBE0": 5.4, "HISS": 4.6, "HSE06, relaxed": 5.5}, "range_in_decades": 0.9, "H's_rate_over_D's": 2.0}}}, {"hop": "the proton moves to another O", "saddles_on_the_way": 1, "H_moves_Å": [1.81], "film's_change": {"furthest_move": "Zn by 0.85 Å", "move_over_0.5_Å": "1 Zn and 1 O", "bonds_broken": "1 Zn–O", "bonds_made": "1 Zn–O"}, "saddle": {"its_unstable_mode_moves_most": "H", "hydrogen": [{"nearest_O_Å": 1.243, "next_O_Å": 1.25, "between_those_O_Å": 2.49, "nearest_O's_metals": "Zn at 2.02 Å (4 O), Zn at 2.06 Å (4 O), Sn at 2.13 Å (6 O)", "Bader_charge_e": 0.62}], "atoms_within_3.5_Å_of_the_moving_H_xyz": "H 0.00 0.00 0.00; O 1.15 -0.10 -0.47; O -1.15 0.27 0.41; Zn 1.60 -1.64 0.76; Sn -1.30 1.95 -0.90; O -1.06 0.43 -2.26; O 0.54 2.56 -0.36; O -0.09 -2.65 0.43; Sn 0.81 -0.22 -2.57; Zn 2.24 1.64 -0.28; Sn -1.54 1.04 2.32; O -0.91 -0.78 2.91; O -1.56 2.75 1.07; O 0.38 -2.46 -2.28; Zn -1.44 -2.69 -1.45; Al 0.40 3.19 1.31; O 0.24 2.07 2.78; Sn -3.47 -0.22 0.12", "imaginary_wavenumber_cm⁻¹": 1086}, "end": {"hydrogen_is": "a hydroxyl", "hydrogen": [{"nearest_O_Å": 0.993, "next_O_Å": 1.89, "between_those_O_Å": 2.88, "nearest_O's_metals": "Zn at 2.09 Å (4 O), Zn at 2.12 Å (4 O), Sn at 2.18 Å (6 O)", "Bader_charge_e": 0.61}]}, "end_over_the_start_eV": {"r²SCAN": 0.99, "HSE06": 1.04, "DD-PBE0": 1.05, "HISS": 1.09, "HSE06, relaxed": 1.05}, "barrier_eV": {"r²SCAN": 1.24, "HSE06": 1.33, "DD-PBE0": 1.35, "HISS": 1.43, "HSE06, relaxed": 1.33}, "barrier's_range_across_methods": {"eV": 0.19, "percent_of_their_mean": 14}, "zero-point_change_eV": -0.12, "rates": {"100 °C": {"prefactor_THz": 890.0, "log10_of_the_rate_per_second": {"r²SCAN": -1.8, "HSE06": -3.0, "DD-PBE0": -3.3, "HISS": -4.3, "HSE06, relaxed": -3.0}, "range_in_decades": 2.5, "H's_rate_over_D's": 4.5}, "250 °C": {"prefactor_THz": 260.0, "log10_of_the_rate_per_second": {"r²SCAN": 2.4, "HSE06": 1.6, "DD-PBE0": 1.4, "HISS": 0.7, "HSE06, relaxed": 1.6}, "range_in_decades": 1.8, "H's_rate_over_D's": 2.8}, "400 °C": {"prefactor_THz": 140.0, "log10_of_the_rate_per_second": {"r²SCAN": 4.8, "HSE06": 4.2, "DD-PBE0": 4.0, "HISS": 3.5, "HSE06, relaxed": 4.2}, "range_in_decades": 1.4, "H's_rate_over_D's": 2.2}}}]}, {"charge": "−1", "start": {"hydrogen_is": "H on metal", "hydrogen": [{"nearest_O_Å": 2.31, "its_metals": "Sn at 1.80 Å (5 O), Zn at 2.07 Å (5 O)", "Bader_charge_e": -0.47}]}, "search": "22 relaxations at neighbouring places, 14 NEBs and 22 saddles", "ionising": "It can give electrons to the conduction band, as it becomes a hydroxyl. In r²SCAN the lowest such way found has its top 0.99 eV over the start. That is only an upper bound, and has no rate, since the band lies well over its true edge at this k-point.", "hops": [{"hop": "from H on metal to a hydroxyl", "saddles_on_the_way": 2, "H_moves_Å": [3.13], "film's_change": {"furthest_move": "O by 1.43 Å", "move_over_0.5_Å": "3 O and 1 Zn", "bonds_broken": "1 Sn–O and 2 Zn–O", "bonds_made": "1 Al–O"}, "saddle": {"its_unstable_mode_moves_most": "H", "hydrogen": [{"nearest_O_Å": 2.387, "its_metals": "Sn at 1.70 Å (4 O)", "Bader_charge_e": -0.27}], "atoms_within_3.5_Å_of_the_moving_H_xyz": "H 0.00 0.00 0.00; Sn 0.24 1.08 -1.29; Zn 0.84 -0.71 2.03; O 1.89 0.64 1.31; O -0.84 -1.57 1.84; O -1.68 1.72 -1.05; O -0.52 -2.41 -0.94; Zn -1.98 -1.74 0.20; O 2.21 0.46 -1.74; Zn 2.92 -0.62 -0.01; O -1.99 1.31 1.80; O -0.22 0.07 -3.00; O 2.02 -2.10 1.11; Zn 1.74 2.49 1.32; Zn 0.89 -3.23 0.08; Sn -0.91 -1.82 -2.77", "imaginary_wavenumber_cm⁻¹": 114}, "end": {"hydrogen_is": "a hydroxyl", "hydrogen": [{"nearest_O_Å": 0.979, "next_O_Å": 1.86, "between_those_O_Å": 2.83, "nearest_O's_metals": "Zn at 1.92 Å (4 O), Zn at 1.94 Å (3 O)", "Bader_charge_e": 0.59}], "trapped_electrons": {"of_the_highest_filled_level": "Sn with 4 O has 29% (and gains 1.02 e), Zn with 3 O has 7% (and gains 0.10 e)", "closest_of_those_metals": "Sn–Zn at 2.77 Å, against 3.23 in the perfect film"}}, "end_over_the_start_eV": {"r²SCAN": -0.89, "HSE06": -1.06, "DD-PBE0": -1.08, "HISS": -1.19, "HSE06, relaxed": -1.06}, "barrier_eV": {"r²SCAN": 0.99, "HSE06": 1.0, "DD-PBE0": 1.01, "HISS": 0.98, "HSE06, relaxed": 1.0}, "barrier's_range_across_methods": {"eV": 0.03, "percent_of_their_mean": 3}, "zero-point_change_eV": -0.03, "rates": {"100 °C": {"prefactor_THz": 120.0, "log10_of_the_rate_per_second": {"r²SCAN": 0.7, "HSE06": 0.5, "DD-PBE0": 0.5, "HISS": 0.8, "HSE06, relaxed": 0.6}, "range_in_decades": 0.4, "H's_rate_over_D's": 1.0}, "250 °C": {"prefactor_THz": 120.0, "log10_of_the_rate_per_second": {"r²SCAN": 4.6, "HSE06": 4.4, "DD-PBE0": 4.4, "HISS": 4.6, "HSE06, relaxed": 4.5}, "range_in_decades": 0.3, "H's_rate_over_D's": 1.0}, "400 °C": {"prefactor_THz": 130.0, "log10_of_the_rate_per_second": {"r²SCAN": 6.7, "HSE06": 6.6, "DD-PBE0": 6.6, "HISS": 6.8, "HSE06, relaxed": 6.7}, "range_in_decades": 0.2, "H's_rate_over_D's": 1.0}}}, {"hop": "H moves among the metals", "saddles_on_the_way": 1, "H_moves_Å": [2.67], "film's_change": {"furthest_move": "O by 1.44 Å", "move_over_0.5_Å": "2 O and 1 Sn", "bonds_broken": "1 Sn–O and 2 Zn–O", "bonds_made": "1 Sn–O and 1 Zn–O"}, "saddle": {"its_unstable_mode_moves_most": "H", "hydrogen": [{"nearest_O_Å": 2.178, "its_metals": "Sn at 1.79 Å (4 O), Zn at 2.14 Å (4 O)", "Bader_charge_e": -0.41}], "atoms_within_3.5_Å_of_the_moving_H_xyz": "H 0.00 0.00 0.00; Sn 0.48 -1.25 -1.19; Zn -0.14 -1.32 1.68; O 0.26 2.11 0.46; O -1.42 -1.83 -0.64; O 1.81 0.43 -1.58; O 1.20 -2.15 0.47; Zn -1.30 2.05 -0.78; Sn 2.16 1.51 0.15; O -1.86 -0.46 2.08; O -2.79 0.83 -0.70; O -1.13 -0.49 -3.14; Sn -2.76 -0.84 -1.84; O -0.34 2.31 -2.59", "imaginary_wavenumber_cm⁻¹": 180}, "end": {"hydrogen_is": "H on metal", "hydrogen": [{"nearest_O_Å": 2.221, "its_metals": "Sn at 1.73 Å (5 O), Zn at 1.80 Å (4 O)", "Bader_charge_e": -0.41}]}, "end_over_the_start_eV": {"r²SCAN": 0.8, "HSE06": 0.83, "DD-PBE0": 0.84, "HISS": 0.84, "HSE06, relaxed": 0.81}, "barrier_eV": {"r²SCAN": 1.19, "HSE06": 1.19, "DD-PBE0": 1.19, "HISS": 1.2, "HSE06, relaxed": 1.18}, "barrier's_range_across_methods": {"eV": 0.02, "percent_of_their_mean": 1}, "zero-point_change_eV": -0.01, "rates": {"100 °C": {"prefactor_THz": 55.0, "log10_of_the_rate_per_second": {"r²SCAN": -2.4, "HSE06": -2.3, "DD-PBE0": -2.4, "HISS": -2.4, "HSE06, relaxed": -2.2}, "range_in_decades": 0.2, "H's_rate_over_D's": 1.1}, "250 °C": {"prefactor_THz": 60.0, "log10_of_the_rate_per_second": {"r²SCAN": 2.3, "HSE06": 2.3, "DD-PBE0": 2.3, "HISS": 2.3, "HSE06, relaxed": 2.4}, "range_in_decades": 0.1, "H's_rate_over_D's": 1.1}, "400 °C": {"prefactor_THz": 62.0, "log10_of_the_rate_per_second": {"r²SCAN": 4.9, "HSE06": 4.9, "DD-PBE0": 4.9, "HISS": 4.8, "HSE06, relaxed": 4.9}, "range_in_decades": 0.1, "H's_rate_over_D's": 1.1}}}]}], "note_on_the_runs": "A run of rough relaxations has up to four, with the time of all and the steps of the longest.", "run_times": ["rough r²SCAN relaxations of a search, in our DFT code, 11 runs (166 atoms): 273 to 1,818 s each on 4 vCPUs (AMD EPYC, Intel Xeon).", "rough r²SCAN bands, with their saddles and descents, in our DFT code, 31 runs (166 atoms): 309 to 6,439 s each on 4 vCPUs (AMD EPYC, Intel Xeon).", "r²SCAN saddle search and single point, in our DFT code, 6 runs (166 atoms): 181 to 224 s each on 8 vCPUs (AMD EPYC, Intel Xeon).", "single points in HSE06, DD-PBE0, HISS, with the search for lower states, in our DFT code, 10 runs (166 atoms): 39 to 57 s each on one H100.", "HSE06 saddle search and single point, in our DFT code, 5 runs (166 atoms): 24 to 43 s each on one H100.", "r²SCAN relaxation and single point, in our DFT code, 5 runs (166 atoms): 139 to 343 s each on 8 vCPUs (AMD EPYC, Intel Xeon).", "HSE06 relaxation and single point, in our DFT code, 5 runs (166 atoms): 22 to 38 s each on one H100.", "the whole cell's rough r²SCAN force constants, by finite differences, in our DFT code, 8 runs (166 atoms): 166 to 219 s each on one H100.", "single points in r²SCAN, HSE06, DD-PBE0, HISS, with the search for lower states, in our DFT code, 2 runs (166 atoms): 39 to 44 s each on one H100."]}